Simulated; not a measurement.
{"formula": "SrAl2Cl8", "space_group": "I4_1/acd", "property": "refractive index and optical absorption", "method": {"name": "r²SCAN+rVV10 by independent particles, moved to HSE06's gap, without excitons, local fields, phonons or spin–orbit coupling", "program": "dft", "known_error": "In our tests on 54 crystals with direct gaps over 1.2 eV, it missed the refractive index measured below the gap by 3% on average, while Abbe numbers were about a quarter too high, and absorption near the edge was often only half the measured."}, "notes": ["The onsets rest on HSE06's gap, which is too narrow in such halides, and leave out excitons, which lower a real edge and so take back part of that error. In our tests on five, that gap lay from 1.5 eV under the measured edge of absorption to 0.3 above it.", "The remaining notes are on the crystal's structure and ground state.", "A real form can lie above another if it is made at high pressure or temperature. DFT can also misrank two forms, as r²SCAN puts rutile above anatase, and hcp Co above bcc.", "The gap of a halide in r²SCAN+rVV10 is typically 25 to 35% too narrow, by our tests."], "structure": {"origin_choice": 2, "cell": {"a": 11.23, "c": 20.576}, "sites": [["Sr", "8b", 0, 0.25, 0.125], ["Al", "16e", 0.0346, 0, 0.25], ["Cl", "32g", 0.0708, 0.0064, 0.8365], ["Cl", "32g", 0.0931, 0.1085, 0.0124]], "relaxed_in": "r²SCAN+rVV10", "starting_structure": "a calculated one from the Materials Project"}, "values": {"refractive_index_at_long_wavelengths": 1.62, "electronic_permittivity": 2.61, "refractive_index_at_589_nm": 1.63, "refractive_index_at_589_nm_by_polarisation": {"across c": 1.63, "along c": 1.64}, "birefringence_at_long_wavelengths": 0.004, "birefringence_at_589_nm": 0.004, "abbe_number": 51, "onset_of_direct_absorption_at_1_per_μm_eV": 7.36, "onset_above_band_gap_eV": 0.28, "onset_of_direct_absorption_at_10_per_μm_eV": 7.79, "direct_absorption_at_589_nm_per_μm": 0, "efficiency_of_an_ideal_solar_cell_0.5_μm_thick_by_direct_absorption_percent": 0.0}, "ground_state": {"method": "r²SCAN+rVV10", "program": "dft", "energy_above_hull_meV_per_atom": 11, "magnetic_order": "none"}, "notes_on_the_results": {"notes": ["Every transition is moved up by 0.76 eV, which makes the least direct gap 7.09 eV, as in HSE06. That is also its band gap, to within 0.02 eV.", "The transition across r²SCAN+rVV10's least direct gap, at Γ, is weak: its Kane energy 2|p|²/m is 0.13 eV, as a mean over polarisations (0.20 across c and 0.00 along c). That is summed over the 2 transitions within about 0.03 eV of the lowest. The first transition at that point whose mean Kane energy is 1 eV or more lies 0.25 eV higher.", "Some polarisation reaches 1 per μm at 7.35 eV, and at 7.53 eV all of them do, a spread of 0.18 eV. By axis, it is first reached at 7.35 eV across c and 7.53 eV along c.", "Up to 14 eV, the mean ε₂, smoothed by 0.1 eV, has peaks of 4.2 at 9.0 eV, 4.2 at 10.5 eV and 3.8 at 12.1 eV.", "The remaining notes are on the crystal's structure and ground state.", "The crystal lies 11 meV per atom above another structure of this formula, one from the Materials Project in space group P2/c."]}, "run_times": {"this_property": ["HSE06 single point with band energies (44 atoms, 9 k-points, bands at 5 k-points): 52 s on 32 vCPUs (AMD EPYC).", "r²SCAN+rVV10 single point with independent-particle optics (44 atoms, 16 k-points, 410 bands, k·p interpolation between the k-points): 95 s on 16 vCPUs (AMD EPYC).", "r²SCAN+rVV10 single point with independent-particle optics (44 atoms, 16 k-points, 1 k-point for the optics, 160 empty bands): 50 s on 16 vCPUs (AMD EPYC).", "Together these used 66 vCPU-minutes."]}}